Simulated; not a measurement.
{"material": "amorphous SiO₂/largely crystalline HfO₂ with an oxide layer of 50% Ba and 50% Dy", "family": "dipole layers between amorphous silica and largely crystalline hafnia", "design": {"dopant": "Dy", "codopant": "Ba", "share": 50}, "added_cations_1e14_per_cm2": {"Ba": 3.63, "Dy": 3.63}, "method": "Learned potentials made this structure. NEP89 quenched the two films, and PET-MAD relaxed them, and then, with every mass set to 25 u, melted the middle of the stack at 5000 K, held it at 3200 K for 4.5 ps, cooled it to 1400 K in 9 ps and then to 100 K, and relaxed it. r²SCAN in our DFT code at 500 eV (PAW, Γ point, dipole correction) then relaxed it for up to 12 steps, towards 0.12 eV/Å. Atoms tagged 0 stayed where the potentials put them, and those tagged 2 moved as one body. The undoped stacks' and crystalline oxides' values were calculated beforehand in our DFT code, with the same PAW files. A threshold shift is the vacuum step of a blank, which is the same stack with a layer of HfO₂, less this stack's. The learned potential is poor for open 4f shells, so it melted Y in place of Dy, and only the DFT relaxation tells the two apart. There Dy is trivalent, with its 4f electrons held in the core, so their levels are left out of the gap.", "check_against_measurements": "This method missed its check: for six elements, differences between mean shifts were 0.32 V off, where 0.25 was allowed and predicting no change gives 0.44. That supports a large change's direction, and not its size. The other quantities are unchecked. No measured shift was compared for Ba. Measured with Dy alone, in other stacks: about −0.25 V from a 1 nm cap, of which an unknown share reached the interface (Van Elshocht et al., Journal of Vacuum Science and Technology B 27, 209, 2009).", "limits": "There is no silicon channel, gate metal or fixed charge, and the layer was put at the interface by hand. The potentials have no explicit long-range electrostatics. PET-MAD's energies favour large dipoles more than r²SCAN's do, so it probably exaggerates differences between layers. The slab's free faces can set its gap. The melt's height is fixed by an assumed volume for each oxide, which the added thickness mostly repeats.", "note": "This is one small glass. Its step scatters from glass to glass by 0.6 to 1.2 V, depending on the layer, so only the mean of many is a prediction. A state's shares are as our DFT code divides it among the atoms, and another division would give other shares.", "caution": "Some of these results are doubtful; see the notes after them.", "zero_of_the_shifts": "The blank only adds HfO₂ to HfO₂, which should shift nothing, yet its vacuum step lies 0.26 ± 0.05 V from that of the stack with no layer, for an unknown cause. So the zero of these shifts is unsure by about that much, and those from the blank were mostly more negative than the measured ones.", "threshold_shift_of_all_cells_V": {"mean": -0.98, "standard_error": 0.08, "cells": 128, "mean_from_the_stack_with_no_layer": -0.715}, "r2SCAN": {"vacuum_step_hafnia_less_silica_eV": -0.778, "slab_gap_eV": 3.868, "highest_filled_state_shares": {"O": 0.95, "Si": 0.0, "Hf": 0.02, "Ba": 0.0, "Dy": 0.03}, "lowest_empty_state_shares": {"O": 0.4, "Si": 0.0, "Hf": 0.6, "Ba": 0.0, "Dy": 0.0}, "threshold_shift_V": -0.172, "largest_force_left_eV_per_angstrom": 0.375, "dopants": {"Ba": {"effective_coordination_number": 5.79, "oxygen_bond_angstrom": 2.782, "share_of_its_oxygens_on_Si": 0.5, "share_of_its_oxygens_on_Hf": 0.41}, "Dy": {"effective_coordination_number": 5.37, "oxygen_bond_angstrom": 2.268, "share_of_its_oxygens_on_Si": 0.41, "share_of_its_oxygens_on_Hf": 0.55}}, "Si_O_Si_bridges": 44, "oxygens_on_one_Si": 8, "O_O_bonds": 0}, "structure_from_the_learned_potentials": {"cell_angstrom": [10.5, 10.5, 29.0], "elements": "O O O O Si O O Si O O O Si O O Si O O Si O O O O O O O O O O Si O Si O Si O O Si O Si O O O O Si O Si O O Si O O Si Si Si O O Si O O O O O Si Si O Si Si O Si Si Si O O O O O O O O O O Hf Hf Hf Hf Hf O Hf O O Hf Hf O O O O O O O O Hf O O O Hf Hf O Hf O O Hf Hf O Hf O O Hf O O O O O O Hf O O Hf Hf Hf O O Hf Hf Hf O Hf O O O O O O O O O O Ba Dy O Ba O O Dy O Dy O Ba O Ba O Dy O O", "tags": "010000101011000010001100101101100111011101101010101010001111111000110110212121212221211122121222221122121221111222212111122112112111222211111221111111111111111111", "positions_angstrom": [[1.927, 1.31, 7.483], [6.839, 9.967, 11.594], [3.949, 4.829, 5.712], [0.362, 1.265, 5.362], [1.901, 1.433, 5.85], [4.692, 8.739, 5.228], [3.3, 6.783, 11.614], [2.369, 4.428, 5.842], [2.029, 1.762, 13.158], [0.579, 6.617, 7.285], [1.367, 3.954, 11.569], [1.828, 4.798, 15.706], [9.398, 4.539, 7.063], [5.057, 4.369, 7.912], [8.849, 8.543, 5.907], [2.846, 0.21, 5.335], [9.567, 10.279, 11.568], [0.757, 1.27, 8.599], [10.086, 7.746, 5.186], [2.122, 8.178, 5.706], [9.25, 3.749, 11.265], [5.901, 7.153, 11.661], [7.41, 8.107, 5.274], [7.438, 3.297, 8.288], [5.263, 3.098, 10.102], [5.612, 6.641, 6.521], [4.701, 7.949, 9.419], [1.402, 9.153, 11.903], [5.364, 5.053, 6.481], [8.374, 6.447, 12.071], [5.172, 2.891, 11.708], [6.166, 9.104, 7.346], [8.04, 3.655, 6.811], [3.88, 3.601, 12.465], [0.144, 5.059, 9.443], [8.794, 8.463, 9.064], [9.86, 1.13, 7.795], [8.172, 2.781, 12.103], [4.907, 1.269, 11.863], [0.569, 2.549, 9.541], [2.357, 2.89, 5.288], [7.862, 1.693, 10.874], [7.281, 6.488, 10.927], [6.804, 4.389, 6.0], [2.23, 3.29, 12.842], [1.598, 4.3, 7.297], [4.341, 9.285, 11.584], [5.981, 8.136, 6.038], [8.246, 9.982, 9.355], [1.528, 5.65, 5.087], [5.334, 10.444, 11.046], [9.491, 1.085, 6.207], [6.162, 4.009, 9.094], [8.904, 10.156, 5.756], [3.611, 9.394, 7.534], [0.962, 7.053, 5.768], [6.602, 3.381, 12.344], [10.211, 8.355, 9.923], [7.724, 7.46, 9.691], [1.022, 0.068, 9.636], [6.737, 5.193, 10.049], [8.17, 0.132, 10.834], [4.439, 7.69, 11.028], [8.875, 8.168, 7.481], [4.966, 9.235, 8.424], [0.256, 5.11, 7.801], [3.31, 4.273, 16.039], [0.158, 3.764, 10.481], [3.306, 9.262, 5.934], [0.389, 9.627, 10.793], [5.274, 10.498, 9.431], [8.444, 2.309, 5.987], [2.555, 6.537, 23.851], [2.752, 0.19, 20.217], [2.551, 1.288, 23.854], [4.318, 3.907, 19.157], [6.053, 8.977, 23.91], [6.447, 2.603, 19.585], [4.3, 1.327, 21.9], [5.449, 7.847, 19.465], [9.554, 5.166, 22.38], [4.303, 2.58, 23.484], [0.804, 7.829, 23.481], [8.228, 1.62, 19.7], [7.802, 7.83, 23.481], [0.681, 6.266, 18.313], [0.957, 7.359, 19.932], [9.566, 0.112, 20.242], [7.802, 1.33, 21.899], [0.803, 2.579, 23.482], [0.942, 0.898, 19.433], [2.554, 8.977, 23.913], [9.791, 8.673, 16.672], [0.805, 4.051, 22.093], [0.799, 1.328, 21.898], [2.554, 3.728, 23.911], [9.552, 6.534, 23.852], [7.8, 6.579, 21.897], [2.068, 2.669, 19.277], [4.279, 9.47, 19.198], [6.051, 6.536, 23.851], [9.553, 3.725, 23.905], [2.927, 7.871, 19.87], [2.556, 10.416, 22.385], [9.148, 9.18, 18.465], [6.053, 1.287, 23.854], [6.053, 5.166, 22.381], [7.728, 7.638, 18.128], [9.938, 2.614, 19.372], [7.994, 6.328, 19.739], [4.42, 2.007, 19.914], [7.803, 9.302, 22.094], [6.053, 10.416, 22.384], [9.554, 8.974, 23.905], [6.054, 3.728, 23.908], [5.692, 0.807, 16.367], [4.301, 6.577, 21.895], [0.76, 9.167, 18.856], [7.906, 4.956, 18.204], [2.265, 5.358, 20.195], [6.145, 5.426, 20.268], [4.303, 4.05, 22.094], [4.303, 7.828, 23.482], [6.131, 2.746, 16.723], [1.074, 0.912, 17.472], [7.804, 2.58, 23.482], [5.782, 7.777, 17.239], [6.092, 4.085, 18.154], [4.303, 9.3, 22.095], [9.682, 5.208, 20.259], [0.742, 4.288, 19.075], [4.243, 6.183, 19.685], [9.555, 10.415, 22.382], [0.807, 9.302, 22.095], [2.554, 5.165, 22.381], [7.803, 4.052, 22.093], [5.859, 9.741, 17.62], [4.412, 8.602, 14.177], [5.671, 0.157, 20.262], [9.396, 7.835, 20.027], [8.289, 0.52, 18.068], [9.554, 1.283, 23.854], [0.802, 6.576, 21.897], [5.105, 5.903, 17.761], [0.892, 4.0, 16.843], [9.692, 0.699, 15.257], [2.743, 2.215, 16.93], [3.947, 0.962, 15.46], [4.398, 5.933, 14.134], [1.403, 9.632, 14.966], [6.58, 7.255, 15.446], [2.905, 10.211, 13.671], [6.891, 10.486, 15.011], [6.417, 8.77, 13.838], [3.741, 8.42, 17.397], [9.059, 6.238, 16.226], [4.187, 1.081, 18.186], [0.68, 6.67, 12.115], [1.716, 4.316, 14.052], [1.583, 8.435, 16.679], [1.511, 6.379, 15.558], [8.799, 2.235, 13.423]]}, "structure_after_r2SCAN": {"cell_angstrom": [10.5, 10.5, 29.0], "elements": "O O O O Si O O Si O O O Si O O Si O O Si O O O O O O O O O O Si O Si O Si O O Si O Si O O O O Si O Si O O Si O O Si Si Si O O Si O O O O O Si Si O Si Si O Si Si Si O O O O O O O O O O Hf Hf Hf Hf Hf O Hf O O Hf Hf O O O O O O O O Hf O O O Hf Hf O Hf O O Hf Hf O Hf O O Hf O O O O O O Hf O O Hf Hf Hf O O Hf Hf Hf O Hf O O O O O O O O O O Ba Dy O Ba O O Dy O Dy O Ba O Ba O Dy O O", "tags": "010000101011000010001100101101100111011101101010101010001111111000110110212121212221211122121222221122121221111222212111122112112111222211111221111111111111111111", "positions_angstrom": [[1.927, 1.31, 7.483], [6.966, 9.791, 11.486], [3.949, 4.829, 5.712], [0.362, 1.265, 5.362], [1.901, 1.433, 5.85], [4.692, 8.739, 5.228], [3.331, 6.695, 11.543], [2.369, 4.428, 5.842], [2.183, 1.278, 12.434], [0.579, 6.617, 7.285], [1.455, 3.856, 11.457], [1.892, 4.177, 15.28], [9.398, 4.539, 7.063], [5.057, 4.369, 7.912], [8.849, 8.543, 5.907], [2.846, 0.21, 5.335], [9.712, 10.11, 11.598], [0.757, 1.27, 8.599], [10.086, 7.746, 5.186], [2.122, 8.178, 5.706], [9.272, 3.799, 11.269], [5.89, 7.069, 11.5], [7.41, 8.107, 5.274], [7.438, 3.297, 8.288], [5.344, 2.996, 10.056], [5.612, 6.641, 6.521], [4.686, 7.893, 9.324], [1.625, 8.973, 11.604], [5.364, 5.053, 6.481], [8.267, 6.552, 12.093], [5.27, 2.756, 11.655], [6.166, 9.104, 7.346], [8.04, 3.655, 6.811], [3.902, 3.366, 12.325], [0.138, 5.066, 9.427], [8.838, 8.454, 9.049], [9.86, 1.13, 7.795], [8.256, 2.832, 12.182], [5.155, 1.147, 11.853], [0.496, 2.537, 9.52], [2.357, 2.89, 5.288], [8.047, 1.603, 11.08], [7.296, 6.456, 10.834], [6.804, 4.389, 6.0], [2.278, 2.844, 12.506], [1.598, 4.3, 7.297], [4.412, 9.204, 11.46], [5.981, 8.136, 6.038], [8.376, 9.994, 9.365], [1.528, 5.65, 5.087], [5.48, 10.334, 11.01], [9.491, 1.085, 6.207], [6.168, 3.976, 9.069], [8.904, 10.156, 5.756], [3.611, 9.394, 7.534], [0.962, 7.053, 5.768], [6.643, 3.366, 12.312], [10.26, 8.278, 9.838], [7.75, 7.44, 9.632], [1.034, 0.038, 9.566], [6.782, 5.141, 10.014], [8.319, 0.05, 10.883], [4.436, 7.613, 10.918], [8.875, 8.168, 7.481], [4.966, 9.235, 8.424], [0.256, 5.11, 7.801], [3.43, 3.852, 15.565], [0.174, 3.781, 10.457], [3.306, 9.262, 5.934], [0.499, 9.511, 10.676], [5.343, 10.472, 9.409], [8.444, 2.309, 5.987], [2.705, 5.79, 23.163], [2.883, -0.548, 19.555], [2.701, 0.541, 23.166], [4.402, 3.071, 18.296], [6.202, 8.23, 23.222], [6.613, 1.926, 18.959], [4.45, 0.58, 21.212], [5.598, 7.162, 18.828], [9.703, 4.419, 21.691], [4.453, 1.834, 22.796], [0.954, 7.082, 22.793], [8.378, 0.912, 19.044], [7.952, 7.083, 22.793], [0.877, 5.656, 17.712], [1.091, 6.74, 19.31], [9.689, -0.61, 19.57], [7.952, 0.583, 21.211], [0.953, 1.832, 22.794], [1.085, 0.215, 18.776], [2.703, 8.231, 23.225], [9.892, 7.987, 16.01], [0.954, 3.304, 21.405], [0.949, 0.582, 21.21], [2.703, 2.982, 23.223], [9.701, 5.787, 23.164], [7.95, 5.833, 21.209], [2.2, 1.965, 18.778], [4.398, 8.786, 18.557], [6.201, 5.79, 23.163], [9.703, 2.978, 23.217], [3.071, 7.197, 19.251], [2.705, 9.669, 21.696], [9.248, 8.478, 17.788], [6.202, 0.541, 23.166], [6.202, 4.419, 21.692], [7.859, 6.946, 17.492], [10.078, 1.905, 18.762], [8.136, 5.632, 19.067], [4.627, 1.285, 19.27], [7.952, 8.556, 21.406], [6.203, 9.67, 21.696], [9.703, 8.227, 23.217], [6.203, 2.981, 23.22], [5.809, 0.144, 15.702], [4.45, 5.831, 21.206], [0.879, 8.517, 18.19], [8.085, 4.263, 17.541], [2.47, 4.638, 19.545], [6.257, 4.672, 19.56], [4.452, 3.304, 21.406], [4.452, 7.081, 22.793], [6.274, 2.034, 16.124], [1.303, 0.346, 16.824], [7.953, 1.834, 22.794], [5.94, 7.126, 16.643], [6.257, 3.403, 17.518], [4.453, 8.554, 21.407], [9.81, 4.506, 19.598], [0.895, 3.601, 18.554], [4.377, 5.527, 19.005], [9.704, 9.669, 21.694], [0.956, 8.555, 21.407], [2.703, 4.419, 21.693], [7.952, 3.306, 21.404], [6.024, 9.078, 16.964], [4.838, 8.376, 13.963], [5.853, -0.556, 19.591], [9.532, 7.138, 19.368], [8.484, -0.144, 17.378], [9.703, 0.537, 23.166], [0.952, 5.83, 21.209], [5.285, 5.227, 17.11], [1.061, 3.374, 16.471], [9.801, 0.36, 14.9], [3.008, 1.778, 16.509], [4.023, 0.567, 14.904], [4.479, 5.636, 13.859], [1.57, 8.734, 14.317], [6.792, 6.538, 14.897], [3.077, 9.799, 13.328], [7.261, 10.053, 14.475], [6.856, 8.203, 13.455], [3.862, 7.688, 16.792], [9.104, 5.398, 15.483], [4.336, 0.337, 17.578], [0.854, 6.755, 12.393], [1.599, 3.369, 13.887], [1.666, 7.715, 16.151], [1.533, 5.729, 14.946], [8.876, 2.529, 13.589]]}, "notes_on_the_results": {"known_limit": "Where our DFT code holds a lanthanide's 4f shell in the core, it uses pslibrary's PAW files with an added f projector. That projector was set by agreement with VASP, so a repeat in VASP isn't wholly independent. "}, "run_times": ["melt and quench of 2 cells with the learned potential PET-MAD, 64 runs (162 atoms): 2,044 to 5,319 s each on 4 vCPUs (AMD EPYC, Intel Xeon).", "r²SCAN relaxation in our DFT code, 128 runs (162 atoms): 120 to 1,355 s each on 16 vCPUs (AMD EPYC, Intel Xeon).", "HSE06 single point in our DFT code, 4 runs (162 atoms): 487 to 841 s each on 16 vCPUs (AMD EPYC)."]}